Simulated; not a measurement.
{"formula": "Ta4RhPt3", "space_group": "C2/m", "property": "electric field gradients and quadrupole couplings", "method": {"name": "r²SCAN", "program": "dft", "known_error": "These runs use's own PAW data, which differ from the ground state's."}, "notes": ["The gradients are for atoms at rest. Vzz is the tensor's principal value of largest size. A coupling is the size of eQVzz/h, for the isotope's tabulated quadrupole moment Q (Stone, IAEA, INDC(NDS)-0833, 2021). A site's number counts its element's sites in the structure's order.", "Spin–orbit coupling is left out, which can move the gradients at and beside Ta and Pt. In our tests it moved some heavy elements' by next to nothing, and Bi's in Bi₂Se₃ by over half."], "caution": "Some of these results are doubtful; see the notes after them.", "structure": {"cell": {"a": 9.021, "b": 3.974, "c": 7.944, "beta": 116.14}, "sites": [["Ta", "4i", 0.2483, 0, 0.3727], ["Ta", "4i", 0.2519, 0, 0.8772], ["Rh", "2a", 0, 0, 0], ["Pt", "2c", 0, 0, 0.5], ["Pt", "4i", 0.5004, 0, 0.2502]], "relaxed_in": "r²SCAN", "starting_structure": "a guess, made by putting other elements into another crystal's structure, and relaxing or resizing it with learned potentials"}, "values": {"sites": {"Ta1": {"Vzz_1e21_V_per_m2": 3.52, "asymmetry": 0.16, "isotope": "181Ta", "quadrupole_coupling_size_MHz": 270, "highest_NQR_line_MHz": 57.7}, "Ta2": {"Vzz_1e21_V_per_m2": 3.03, "asymmetry": 0.26, "isotope": "181Ta", "quadrupole_coupling_size_MHz": 232, "highest_NQR_line_MHz": 49.4}, "Rh": {"Vzz_1e21_V_per_m2": -5.67, "asymmetry": 0.0}, "Pt1": {"Vzz_1e21_V_per_m2": -16.9, "asymmetry": 0.01, "Vzz_axis": "at 89° to its shortest bond (to Pt)"}, "Pt2": {"Vzz_1e21_V_per_m2": -14.6, "asymmetry": 0.03, "Vzz_axis": "at 90° to its shortest bond (to Rh)"}}}, "ground_state": {"method": "r²SCAN", "program": "dft", "energy_above_hull_meV_per_atom": 0, "magnetic_order": "none"}, "notes_on_the_results": {"notes": ["By Löwdin's projections in the DFT code, Pt1's d orbitals hold 8.81 electrons, and dxy + dx²−y² − (dxz + dyz)/2 − dz² is +0.02, with z along the axis of Vzz; Pt2's d orbitals hold 8.80 electrons, and dxy + dx²−y² − (dxz + dyz)/2 − dz² is +0.03, with z along the axis of Vzz. These counts move charge from anions to cations, so they compare only between sites with like neighbours, and to about 0.03 electron. A positive imbalance makes Vzz more positive, but uneven p orbitals, which aren't counted, often outweigh it.", "The gradient at Pt1 and Pt2 is what is left of large parts that cancel.", "At Ta1, Ta2 and Rh, a coarser mesh of k-points may change the gradient by up to a quarter, or by 0.04 × 10²¹ V/m² where it is small.", "We haven't compared a gradient at Pt1 and Pt2 with measurement, so the known error doesn't cover it."]}, "run_times": {"this_property": ["r²SCAN single point with electric field gradients (8 atoms, 3,267 k-points): 32 s on 16 vCPUs (AMD EPYC).", "r²SCAN single point with electric field gradients on a coarser k-mesh as a check (8 atoms, 1,512 k-points): 1.9 min on 4 vCPUs (Intel Xeon).", "r²SCAN single point (8 atoms, 800 k-points): 16 s on 16 vCPUs (AMD EPYC).", "Together these used 20 vCPU-minutes."]}}